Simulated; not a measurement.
{"formula": "LiTlMoCl6", "space_group": "C2", "property": "band gap", "method": {"name": "HSE06, without phonons or spin–orbit coupling", "program": "dft", "known_error": "In our one test on a magnet of a 4d or 5d metal HSE06's gap was about 2 eV wider than the measured one, and in 44 magnetic insulators of 3d metals it missed by 0.7 eV on average."}, "notes": ["The least direct gap is taken within one spin.", "Spin–orbit coupling, which is left out, may narrow this gap.", "In our tests on 202 insulators with thallium, it took 0.15 eV off the gap in the median, and up to 1.0.", "An atomic sphere holds only a third to three quarters of a 4d or 5d ion's spin.", "Coordinates of k are in the reciprocal axes of the conventional cell.", "The remaining notes are on the crystal's structure and ground state.", "r²SCAN+U+rVV10 can choose the wrong magnetic order, or give one to a crystal that really has none.", "With a U, an order of the d orbitals can distort a crystal far more than it really does."], "caution": "The crystal's structure or ground state is in some doubt; see the notes after the results.", "structure": {"cell": {"a": 6.485, "b": 11.06, "c": 6.738, "beta": 91.35}, "sites": [["Li", "2a", 0, 0, 0], ["Tl", "2b", 0, 0.324, 0.5], ["Mo", "2a", 0, 0.6593, 0], ["Cl", "4c", 0.1279, 0.8231, 0.2048], ["Cl", "4c", 0.179, 0.5218, 0.2102], ["Cl", "4c", 0.1986, 0.1472, 0.2072]], "relaxed_in": "r²SCAN+U+rVV10 (U = 2.7 eV on Mo)", "starting_structure": "a calculated one from the Alexandria database"}, "values": {"band_gap_eV": 1.17, "gap_type": "indirect", "valence_top_at": "zone-boundary point k = (0.5, 0.5, 0)", "conduction_bottom_at": "zone-boundary point k = (0, 1, 0.5)", "least_direct_gap_eV": 1.28, "least_direct_gap_at": "zone-boundary point k = (0, 1, 0.5)", "band_gap_with_spin_orbit_eV": null, "sizes_of_the_largest_moments_within_atomic_spheres_μB": {"Mo": 1.39}}, "ground_state": {"method": "r²SCAN+U+rVV10", "program": "dft", "energy_above_hull_meV_per_atom": 65, "band_gap_eV": 0.79, "band_gap_with_spin_orbit_eV": 0.78, "magnetic_order": "ferromagnetic", "kind_of_order_is_decided_in_this_method": false}, "notes_on_the_results": {"notes": ["Both edges belong to the majority spin.", "HSE06 with spin–orbit coupling isn't set up here for magnets. The change that the coupling makes in r²SCAN+U+rVV10 would leave a gap of 1.16 eV, but what it does to this partly filled shell there needn't hold in HSE06.", "The remaining notes are on the crystal's structure and ground state.", "The crystal's relaxation began in space group P312 with 9 atoms in the primitive cell, and didn't keep that symmetry.", "The magnetic order is undecided, since the lowest states are too close to rank with confidence.", "The gap depends on the order: in r²SCAN+U+rVV10 and on the same k-points, another state, with opposed spins and no net moment, has a gap that is 0.23 eV wider.", "The gap in r²SCAN+U+rVV10 may be too narrow, but a U on Mo or W can also open a gap in a crystal that is really a metal."]}, "run_times": {"this_property": ["HSE06 single point with band energies, 2 runs (9 atoms, 32 k-points, bands at 2 k-points, spin-polarised): 44 s each on 16 vCPUs (Intel Xeon).", "PBEsol+U single point, 2 runs (9 atoms, 12 k-points, spin-polarised): 5 to 6 s each on 4 vCPUs.", "PBEsol+U search for the lowest filling of the orbitals (9 atoms, 12 k-points, spin-polarised, light settings): 15 s on 4 vCPUs (AMD EPYC).", "Together these used 25 vCPU-minutes."]}}